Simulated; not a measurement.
{"film": "amorphous In–Ga–Zn oxide (In:Ga:Zn = 5:1:3)", "defect": "an oxygen vacancy", "method": "Plane-wave PAW DFT in VASP 6.6.1, with the potentials In_d, Ga_d_GW, Zn, O and H, at 450 eV, in a periodic amorphous cell of about 72 metal atoms, made self-consistent at the one k-point (¼, ¼, ¼). Each run begins with a rough one in PBEsol, which in a charged cell gives a BRMIX warning, as it starts from neutral atoms. Every run is a single point at a structure that r²SCAN relaxed in our DFT code, in a cell that a learned potential had quenched. A defect's structure is a minimum from a search about one site. It needn't be the lowest there, nor its charge the stable one. The cell has one defect for about 100 O, and a uniform background cancels any charge. Its O are matched to the perfect film's by the least movement, which also names any vacant site, and a distance from the defect is from the nearest of that site and its H. r²SCAN and LAK are meta-GGAs, and HSE06 is a screened hybrid. A shift is a core electron's binding energy, as XPS sees it, less its element's mean in the perfect cell. An initial-state shift has no hole, and is that of the depth of r²SCAN's 1s level, for the metals too. A shift with the hole comes from the cost in total energy of taking an electron from one atom's O 1s, In 3d, Ga 2p or Zn 2p shell and out of the cell, while the valence electrons relax, without spin, and the atoms and the other core electrons are held. That cost less the 1s level's depth is set against its mean over eight O, or two atoms of that metal, drawn at random from the perfect cell, and the difference is added to the initial-state shift. A defect's cell is aligned with the perfect one on the levels of the half of the atoms that lie furthest from the defect. The atoms described are any hydroxyl's O, the nearest metal to any H on metal and, where electrons are trapped, the nearby metal or pair of metals whose spheres gain most s electrons in r²SCAN. Beside an H, those must also match the metals that hold the electrons in our DFT code. If that leaves no O or no metal, the most changed one is added, which is that within 4 Å whose 1s level the defect moves most, up or down. In, Ga and Zn count as bonded to O within 2.65, 2.35 and 2.5 Å, and to H within 2.45, 2.2 and 2.25, and H to O within 1.3.", "film's_making": "The film is modelled by 6 cubic, periodic and stoichiometric cells of 168 atoms, with no surface and no hydrogen of their own. A learned potential cooled each from a melt, at 10 K/ps from 1,900 to 700 K, at no pressure. 2 more of this film's cells were dropped for beginning to crystallise. r²SCAN relaxed the cells to zero pressure, though a cube keeps a shear stress of about 1 GPa, and aged them: it put a vacancy (neutral, and +2) or a proton at each O, or a hydride beside each metal atom, relaxed, undid that and relaxed again, and kept any form that was over 0.04 eV lower with no O–O or metal–metal bond. A wider search can still find lower ones. A sputtered or ALD film isn't made so, and its structure may differ.", "known_errors": "An initial-state shift can have the wrong sign beside a defect: in our first 450 or so defects, r²SCAN's hole added 0.4 to 1.0 eV at a hydroxyl, and took 0.3 to 1.0 eV from a metal with trapped electrons, 0.2 ± 0.1 from a hydride's metal and 0.1 ± 0.2 from an O beside a vacancy. Beside a charged defect that was alone, with no free carriers, the shifts would be roughly 0.2 eV higher for each positive charge and lower for each negative one, which can be 100% of them, and that isn't added. The few drawn atoms leave the zero of the shifts with a hole unsure by about 0.04 eV, or 8% of a shift of 0.5 eV. In five defects' cells, a cutoff of 600 eV or four k-points moved r²SCAN's shifts by at most 0.01 eV, or 2% of their mean size. Between gases, such shifts were within about 5% of those of PySCF with all electrons, though each metal had only two or three gases. No larger cell was tried, and no second code has repeated a film.", "lab_check": "Against hydroxyls' measured O 1s shifts in eight crystalline hydroxides and oxyhydroxides, r²SCAN's were 14% (0.16 eV) off on average, mostly too small, which passes our bar of 25%. LAK's and HSE06's were 12% off. In amorphous InGaZnO₄, ZnGa₂O₄ and ZnAl₂O₄, seven separations of O 1s from a metal's line, less the same in that metal's own oxide, were 92% (0.23 eV) off in r²SCAN, which misses that bar, though the sources themselves scatter by 0.1 to 0.3 eV. The shifts of metal–metal bonds in GaSe and InSe had the right sign and were 33% too small, but are too few for a test. No shift at a vacancy or a hydride was checked.", "series": "XPS shifts: oxygen vacancies in amorphous In–Ga–Zn oxide (In:Ga:Zn = 5:1:3)", "cell": {"name": "cell 1, site 163", "atoms_with_no_defect": "In40 Ga8 Zn24 O96", "side_Å": 12.89, "film's_density_g/cm³": 6.31}, "charge": "+2", "metals_about_the_vacant_site_in_the_perfect_film": "In2Zn", "atoms_within_4_Å_of_the_defect_or_described_below,_by_their_numbers_in_this_cell,_xyz_in_Å": "the vacant site: 0.00 0.00 0.00; Zn 57: 0.76 1.89 0.94; In 3: -1.29 1.03 -1.67; O 136: -0.43 2.50 -0.49; O 127: -1.05 1.09 2.21; In 20: 1.73 -2.04 -0.11; O 121: 2.47 1.24 -0.11; O 73: 1.51 -1.58 1.83; O 146: 1.66 -1.27 -2.09; O 128: -2.01 -0.92 -2.06; O 124: -0.45 -3.14 -0.39; Zn 66: -1.48 -2.62 1.16; In 18: 0.40 -0.19 3.22; O 152: -3.04 1.22 -0.38; O 130: 0.35 1.32 -3.04; O 100: 1.89 1.29 2.56; O 119: -1.15 -1.60 2.88; O 99: -3.10 -1.44 0.89; Zn 69: -2.32 2.98 0.13; In 19: -2.83 -0.25 2.64; In 14: 3.58 0.31 1.53; O 165: 3.78 -1.18 -0.07", "atoms": [{"line": "O 1s of atom 127", "is": "the most changed O within 4 Å", "neighbours_(and_how_many_O_each_metal_has)": "Ga at 1.84 Å (4 O), In at 2.19 Å (6 O), In at 2.28 Å (6 O), Zn at 2.35 Å (5 O)", "from_the_defect_Å": 2.68, "in_the_perfect_film": "Ga at 1.80 Å (4 O), In at 2.15 Å (6 O), In at 2.19 Å (6 O)", "moved_from_there_Å": 0.18, "initial-state_shift_in_r²SCAN_eV": 0.37, "of_which_the_change_from_the_perfect_film_eV": 0.53, "shift_with_the_hole_eV": {"r²SCAN": 0.4, "LAK": 0.42, "HSE06": 0.43}}, {"line": "In 3d of atom 20", "is": "the most changed metal within 4 Å", "neighbours": "O at 2.00, 2.11, 2.13, 2.22 and 2.46 Å; nearest metal Ga at 2.89 Å", "from_the_defect_Å": 2.68, "in_the_perfect_film": "O at 2.05, 2.06, 2.14, 2.28 and 2.32 Å; nearest metal Ga at 2.95 Å", "moved_from_there_Å": 0.7, "initial-state_shift_in_r²SCAN_eV": 1.13, "of_which_the_change_from_the_perfect_film_eV": 0.63, "shift_with_the_hole_eV": {"r²SCAN": 1.05, "LAK": 1.07, "HSE06": 1.15}}], "other_atoms_within_4_Å": {"columns": "the atom (and its neighbours), its distance from the defect in Å, its initial-state shift in r²SCAN, and the change in that from the perfect film, in eV", "rows": ["Zn 57 (5 O) 2.24 0.36 0.55", "In 3 (5 O, was 6 O) 2.35 0.34 0.58", "O 136 (In2Zn2) 2.58 0.32 0.49", "O 121 (In2GaZn) 2.76 0.22 0.20", "O 73 (In2Ga) 2.85 0.70 0.45", "O 146 (In2GaZn) 2.95 0.99 0.27", "O 128 (In4) 3.02 0.67 0.14", "O 124 (In3Zn) 3.20 0.96 -0.09", "Zn 66 (4 O) 3.22 0.12 -0.07", "In 18 (6 O) 3.25 0.09 0.17", "O 152 (In2Zn2) 3.30 -0.32 0.09", "O 130 (In3Zn) 3.33 0.09 0.23", "O 100 (In2Zn2) 3.43 0.30 0.11", "O 119 (In3Zn) 3.49 -0.10 -0.03", "O 99 (In3Zn) 3.53 -0.07 -0.17", "Zn 69 (4 O) 3.78 -0.19 0.14", "In 19 (6 O) 3.88 -0.14 0.02", "In 14 (5 O) 3.90 0.26 0.21", "O 165 (In4, was In3) 3.96 0.47 0.46"]}, "initial-state_shifts_in_r²SCAN_of_the_cell's_95_O": {"mean_change_from_the_perfect_film_of_the_13_within_4_Å_eV": 0.21, "greatest_eV": {"here": 1.1, "at_the_same_sites_in_the_perfect_film": 1.18}, "number_over_+0.8_eV": {"here": 3, "at_the_same_sites_in_the_perfect_film": 2}}, "rough_addition_to_the_shifts_beside_the_defect_if_it_were_alone,_with_no_background_or_free_carriers,_as_a_point_charge_in_the_film's_calculated_static_permittivity_eV": 0.36, "mean_seconds_for_one_hole_on_16_vCPUs,_with_the_last_two_starting_from_r²SCAN's_orbitals": {"the start in PBEsol": 210, "r²SCAN": 427, "LAK": 530, "HSE06": 3350}, "run_times": ["r²SCAN ground state, with core levels and field gradients, in VASP, 2 runs (167 to 168 atoms): 640 to 720 s each on 16 vCPUs (AMD EPYC, Intel Xeon).", "single points with a core hole in r²SCAN, then LAK, then HSE06, in VASP, 2 runs (167 atoms): 3,850 to 5,188 s each on 16 vCPUs (AMD EPYC).", "LAK ground state, with core levels and field gradients, in VASP (167 atoms): 1,190 s on 16 vCPUs (AMD EPYC).", "HSE06 ground state, with core levels and field gradients, in VASP (167 atoms): 2,049 s on 16 vCPUs (Intel Xeon)."]}